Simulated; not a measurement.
{"formula": "Fe3PtP4", "space_group": "Pm", "property": "plasma frequency and Fermi velocity", "method": {"name": "r²SCAN", "program": "The DFT code and BoltzTraP2 26.3.1", "known_error": "In our tests on 28 metals, its plasma frequencies missed the measured ones by 13% in the median and were mostly too high, most of all in the magnets Fe and FeSn, at 1.7 and 2.6 times the measured."}, "notes": ["BoltzTraP2 interpolated the bands from 548 irreducible k-points. The sums over the Fermi surface are at 300 K, without spin–orbit coupling. The plasma frequency is Drude's, unscreened. All electrons are taken to have one mean free path λ, which isn't calculated. Correlations that make electrons heavier are left out.", "These are the figures of the magnetic order that is given, and can change much with that order.", "The remaining notes are on the crystal's structure and ground state.", "r²SCAN puts the magnetic metals Cr, Fe and Co too low in energy beside many of their compounds, so one that has been made can seem unstable, most of all where that element is among its competing phases."], "caution": "The crystal's structure or ground state is in some doubt; see the notes after the results.", "structure": {"cell": {"a": 5.154, "b": 3.306, "c": 5.715, "beta": 91.11}, "sites": [["Fe", "1a", 0, 0, 0], ["Fe", "1a", 0.4956, 0, 0.9162], ["Fe", "1b", 0.0027, 0.5, 0.3994], ["Pt", "1b", 0.5038, 0.5, 0.5085], ["P", "1a", 0.1633, 0, 0.6343], ["P", "1a", 0.7124, 0, 0.2672], ["P", "1b", 0.286, 0.5, 0.1133], ["P", "1b", 0.8265, 0.5, 0.7959]], "relaxed_in": "r²SCAN", "starting_structure": "a guess, made by putting other elements into another crystal's structure, and relaxing or resizing it with learned potentials"}, "values": {"plasma_frequency_eV": 2.7, "rms_fermi_velocity_1e5_m_per_s": 4.63, "resistivity_times_mean_free_path_1e-16_ohm_m2": 32.1, "lowest_plasma_frequency_eV": 2.07, "highest_plasma_frequency_eV": 3.16, "resistivity_times_mean_free_path_along_best_axis_1e-16_ohm_m2": 21.8, "resistivity_times_mean_free_path_along_worst_axis_1e-16_ohm_m2": 59.2, "spin_polarisation_of_current_percent": 33}, "ground_state": {"method": "r²SCAN", "program": "dft", "energy_above_hull_meV_per_atom": 162, "magnetic_order": "ferromagnetic", "kind_of_order_is_decided_in_this_method": false}, "notes_on_the_results": {"notes": ["The plasma frequency is 3.16 eV along b, 2.75 normal to the ab plane and 2.07 along a, with a root mean square of 2.70.", "The resistivity times λ is 21.8 × 10⁻¹⁶ Ω m² along b, 32.4 normal to the ab plane and 59.2 along a, with a harmonic mean of 32.1.", "The mean plasma frequency is 2.20 eV for the majority spin and 1.56 eV for the minority spin, which add in squares. In these sums the two spins have 0.10 and 0.06 states per eV and atom, with root-mean-square velocities of 4.79 and 4.37 × 10⁵ m/s. With one relaxation time, the current's spin polarisation is 33%, in favour of the majority spin.", "The remaining notes are on the crystal's structure and ground state.", "The magnetic order is undecided, since the lowest states are too close to rank with confidence. DFT often gives a metal weak moments that the real one lacks, so this one's may not be real."]}, "run_times": {"this_property": ["r²SCAN single point with band energies, 3 runs (8 atoms, 924 k-points, spin-polarised): from 22 s (bands at 548 k-points) to 35 s (bands at 320 k-points) on 16 vCPUs (AMD EPYC), summing to 81 s.", "BoltzTraP2, band interpolation and Boltzmann transport, 2 runs (8 atoms): 4 s (6 bands, 204 irreducible k-points) and 4 s (7 bands, 548 irreducible k-points) on 4 vCPUs (AMD EPYC).", "Together these used 22 vCPU-minutes."]}}